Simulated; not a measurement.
{"formula": "BaLa2O4", "space_group": "Fd-3m", "property": "point defect", "of": {"defect": "interstitial Ba"}, "method": {"name": "HSE06 supercell at one k-point, with the atoms held where r²SCAN left them after a search in PBEsol, and corrected for its size", "program": "VASP 6.6.1, with our DFT code for the band gap and the permittivities, and pydefect 0.10.1 for the correction"}, "notes": ["Charges from +2 to −2 were calculated, in a supercell of 56 atoms whose images lie 10.5 Å apart. There, at one mean-value k-point, away from Γ, VASP relaxed twelve defect structures with PBEsol, and then, with r²SCAN, the best at each charge that the defect held. A relaxation stops, often at its first step in the second functional, once it is predicted to gain under 4 meV more in the first or 8 meV in the second, and that gain is counted. One that runs out of steps may have up to 50 meV left. The size correction (after Kumagai and Oba) uses a static permittivity of 18.3.", "Only its likeliest places were calculated, so a lower one may have been missed. Only the nearest neighbours are listed, so longer bonds may be left out.", "The remaining notes are on the crystal's structure and ground state.", "The gap in r²SCAN is typically 20 to 30% too narrow, by our tests."], "caution": "Some of these results are doubtful; see the notes after them.", "values": {"host_band_gap_eV": 4.84, "stable_charges": null, "transition_levels": [{"charges": "+2/+1", "above_valence_band_eV": null, "below_conduction_band_eV": null}, {"charges": "+1/0", "above_valence_band_eV": null, "below_conduction_band_eV": null}]}, "structure": {"origin_choice": 2, "cell": {"a": 10.492}, "sites": [["Ba", "8a", 0.125, 0.125, 0.125], ["La", "16d", 0.5, 0.5, 0.5], ["O", "32e", 0.2679, 0.2679, 0.2679]], "relaxed_in": "r²SCAN", "starting_structure": "a calculated one from the Materials Project"}, "ground_state": {"method": "r²SCAN", "program": "our DFT code", "energy_above_hull_meV_per_atom": 22, "magnetic_order": "none"}, "notes_on_the_results": {"notes": ["VASP then ran HSE06 on five of the defect's structures and on the perfect cell, with the atoms held. Those are the states that were stable in r²SCAN or might become so, and the hybrid hasn't tested any other charge. The valence-band top is the perfect cell's highest level, moved by r²SCAN's step from its k-point to the true top, and the gap of 4.8 eV is HSE06's by our DFT code.", "As the Fermi level rises through the gap, the defect's charge seems to go from +2 to +1, then 0. (+2/+1) isn't settled: at a charge of +1, the study in r²SCAN, with self-interaction taken out, traps its electron, and the hybrid binds it less than that study does, and by under 0.6 eV if at all, on a structure from that study. (+1/0) isn't settled: at a charge of +1, the study in r²SCAN, with self-interaction taken out, traps its electron, and the hybrid binds it less than that study does, and by under 0.6 eV if at all, on a structure from that study. It isn't known whether the defect can turn negative.", "Counting from the valence-band top, the study from r²SCAN's energies, in the same gap, has (+2/+1) at 4.08 eV; (+1/0) not settled. That study's energy at a charge of +1 isn't plain r²SCAN's, whose self-interaction tends to spread a carrier. The trapped electron's energy is taken from its orbital, as calculated in the same structure without that carrier. Not all of that study's levels are settled.", "At a charge of +2, it has 6 O at 2.58 to 2.96 Å, and 2 Ba atoms have moved 1.4 Å away from it.", "With self-interaction taken out, the study in r²SCAN traps an electron 0.76 eV from the conduction-band bottom, at a charge of +1. Methods can differ by half an eV or more on such a carrier, even on one structure.", "Much of the conduction-band bottom lies on La, whose 4f levels r²SCAN misplaces, so the defect's levels are less sure than usual.", "These further numbers aren't settled. A state at a charge of +1 isn't counted, since a carrier is bound less than in r²SCAN with its self-interaction taken out. If it is counted, then by HSE06's own states, at +2, +1, −1 and −2, (+2/+1) lies 0.30 eV below the conduction-band bottom.", "HSE06 often makes so wide a gap too narrow, by a few tenths of an eV or, in the widest, by over 2 eV, so levels may lie further from one edge or both than is given, and one just inside the true gap may be missed.", "The remaining notes are on the crystal's structure and ground state.", "The crystal lies 22 meV per atom above another structure of this formula, one from the Materials Project in space group Pnma."], "on_the_method": {"known_error": "This sort of defect wasn't checked systematically, but donors' levels deeper than 0.1 eV were 0.3 eV from measured ones on average, and anion vacancies' 0.5 eV."}}, "run_times": {"this_property": ["Our DFT code, r²SCAN single point (14 atoms, 3×3×3 k-mesh): 4 s on 4 vCPUs (Intel Xeon 6975P-C).", "Our DFT code, HSE06 single point with band energies (14 atoms, 16 k-points, bands at 1 k-point): 26 s on 16 vCPUs (AMD EPYC).", "Our DFT code, r²SCAN single point with band energies (14 atoms, 4×4×4 k-mesh, bands at 4 k-points): 9 s on 4 vCPUs (AMD EPYC).", "Our DFT code, r²SCAN DFPT Γ-point phonons, permittivity and Born charges with their ground state (14 atoms, 3×3×3 k-mesh, further k-points of its own for the field's response): 16 s on 16 vCPUs (AMD EPYC).", "pydefect, finite-size charge corrections, 28 runs: 2 to 7 s each on 4 vCPUs, summing to 81 s.", "Its runs, timed or not, include those on the perfect crystal, and the semilocal search for the defect's structures."]}}